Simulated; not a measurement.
{"step": "CH3NCH2O* + O* → CH3NCHO* + OH*", "face": "Cu(111)", "about": "Part of a network of reactions for the thermal atomic layer deposition of Cu on itself. The slab was cut from the crystal at rev-vdW-DF2's lattice (a = 3.608 Å), and is 6.2 Å thick, with its lowest 50% of atoms held. In rev-vdW-DF2's tests of this slab with Cl, CO and an adatom, a finer k-mesh than the energies' moved an energy of adsorption by up to 0.02 eV (1.4%), a wider cell (where the site was the same) by 0.03 eV (2.2%), and more held layers by 0.04 eV (3.0%), where the percentages are of those energies' mean size.", "method": "Plane-wave PAW DFT in our DFT code. rev-vdW-DF2 made the structures and vibrations, from starts that learned potentials proposed, and r²SCAN+rVV10, optB88-vdW and RPBE are single points on those structures. optB88-vdW is close kin to rev-vdW-DF2, so their agreement shows little, and RPBE has no dispersion, so it binds large fragments too weakly. A star marks what is adsorbed. Each fragment is alone in its cell on a clean face, where a film that grows is crowded and rough. Energies are electronic, with no zero-point energy unless they say so. The slab is Cu64, with its lowest 32 atoms held, in a cell of 0.90 nm² by 22.5 Å, with a dipole correction. Its k-mesh is 2×2 shifted for structures and 4×4 shifted for energies, which are extrapolated from a Gaussian smearing of 0.2 eV. Each energy had a search for lower electronic states. rev-vdW-DF2's also tested for a magnet, and the other methods have spin only where it found one. Wavenumbers are with the slab held still, so by the reduced mass the stretch of a bond to one of its atoms is too low, by up to about half where that atom is much the lighter. Reactants and products are each at their lowest found, and apart, from runs that aren't among those timed here. Atoms count as bonded within 1.22 times the sum of their covalent radii plus 0.1 Å, and hollows of different stacking aren't told apart.", "search": "The learned potential PET-MAD began 18 scans and 40 guesses with the bonds half made, and refined the lowest, which it also tried at 24 other places. Another learned potential climbed from 32 copies of the lowest tops. DFT tried 4 of the lowest paths, and a lower one may exist. Moves between sites and conformers are taken to be faster than the step. One calculator jumped between all these structures, which is the likely cause of any warning on its trajectory's energy.", "known_errors": ["Against 15 barriers of small molecules on Ru, Rh, Ir and NiAl, derived from measurements (three are those of functionals that match molecular beams, one of them RPBE), the mean absolute error was 0.41 eV (46% of the mean size) in rev-vdW-DF2, 0.50 (55%) in r²SCAN+rVV10, 0.35 (39%) in optB88-vdW and 0.16 (18%) in RPBE. On average rev-vdW-DF2 put the 7 from the gas 0.56 eV (77%) too low, the 5 splittings on the surface 0.29 eV (31%) too low and the 3 recombinations 0.28 eV (22%) too high. In rev-vdW-DF2, 29 differences between them of over 0.2 eV (0.87 on average) were 58% off, and 86% had the right sign. So rev-vdW-DF2 missed our pass mark (0.2 eV and 25%, with differences under 50% off and 85% right in sign). RPBE met it. Trends between faces are barely tested. No measured case had a halogen, a precursor or a large ligand, or was on Mo or a silicide.", "A random 162 steps were searched again on PET-MAD alone, about three times as hard and from another seed. In rev-vdW-DF2 its top was over 0.1 eV lower (about 14% of a typical barrier) in 24, and that much higher in 11. Only 10 of the lower ones were converged saddles that lead to the products, and those were at most 0.5 eV lower.", "As a test of the program alone, VASP made r²SCAN+rVV10 single points on the same structures for 1099 steps of smaller fragments without spin. Its barriers differed from our DFT code's by a mean 0.004 eV (0.6% of their mean size), and by at most 0.03."], "outcome": "The top is a saddle that was converged on DFT's forces, with a negative curvature along its mode. DFT relaxations from its two sides gave the structures before and after it. Those could stop at 0.05 eV/Å, so either may be a shelf and no true minimum.", "top_above_the_reactants_eV": {"rev-vdW-DF2": 0.74, "r²SCAN+rVV10": 0.91, "optB88-vdW": 0.78, "RPBE": 0.71, "range": "0.20 eV, 25% of their mean size (0.17 eV without RPBE)"}, "reaction_energy_eV": {"rev-vdW-DF2": -1.3, "r²SCAN+rVV10": -1.24, "optB88-vdW": -1.3, "RPBE": -1.55, "range": "0.31 eV, 23% of their mean size (0.06 eV without RPBE)", "signs": "agree"}, "rates": {"about": "By transition-state theory, at kT/h over the highest in free energy of the top and the two sides, with no tunnelling, diffusion or count of equivalent paths. Where two fragments meet, a constant is per site, and is to be multiplied by both coverages. The adsorbate's atoms vibrate harmonically on a rigid slab, with imaginary modes and those under 50 cm⁻¹ raised to that, which understates the entropy of what is loosely bound.", "°C": [200, 300, 400], "forward": {"rev-vdW-DF2_zero_point_change_to_the_top_eV": -0.14, "rev-vdW-DF2_prefactor_over_the_top_at_300_°C_per_s": "2.7e+13", "log10_rate_constant_per_s": {"rev-vdW-DF2": [6.9, 8.1, 9.0], "r²SCAN+rVV10": [5.2, 6.7, 7.7], "optB88-vdW": [6.6, 7.8, 8.7], "RPBE": [7.3, 8.4, 9.2], "range": [2.1, 1.7, 1.5], "range_without_RPBE": [1.7, 1.4, 1.3]}}, "backward": {"rev-vdW-DF2_zero_point_change_to_the_top_eV": -0.12, "rev-vdW-DF2_prefactor_over_the_top_at_300_°C_per_s": "1.0e+12", "log10_rate_constant_per_s": {"rev-vdW-DF2": [-8.5, -4.9, -2.4], "r²SCAN+rVV10": [-9.6, -5.8, -3.2], "optB88-vdW": [-8.9, -5.2, -2.7], "RPBE": [-10.8, -6.8, -4.0], "range": [2.3, 1.9, 1.6], "range_without_RPBE": [1.1, 0.9, 0.8]}}}, "in_rev-vdW-DF2": {"apart": {"CH3NCH2O*": "N to 2 Cu; O to 2 Cu", "O*": "O to 3 Cu", "CH3NCHO*": "N to 1 Cu; O to 1 Cu", "OH*": "O to 3 Cu"}, "along_the_path": {"before": {"eV_against_the_top_on_the_structures_mesh": -0.61, "parting_C6–H7_Å": 1.11, "forming_H7–O10_Å": 3.02, "bonded": "N to 2 Cu; O to 2 Cu; O to 3 Cu"}, "top": {"eV_against_the_top_on_the_structures_mesh": 0.0, "parting_C6–H7_Å": 1.23, "forming_H7–O10_Å": 1.51, "bonded": "N to 1 Cu; O to 2 Cu; O to 3 Cu"}, "after": {"eV_against_the_top_on_the_structures_mesh": -2.13, "parting_C6–H7_Å": 3.38, "forming_H7–O10_Å": 0.97, "bonded": "N to 1 Cu; O to 1 Cu; O to 3 Cu"}}, "at_the_top": {"bonds_to_the_slab_Å": {"N5–Cu(s)": [1.92], "O9–Cu(s)": [1.98, 2.12], "O10–Cu(s)": [1.9, 1.92, 2.02]}, "own_bonds_Å": {"C1–N5": 1.45, "N5–C6": 1.39, "C6–H7": 1.23, "C6–O9": 1.38}, "bader_charge_e": -1.52, "bader_charges_e": {"C1": 0.33, "N5": -0.99, "C6": 0.85, "O9": -1.07, "O10": -0.96}, "work_function_eV": {"clean": 5.02, "with_it": 4.56}, "d_band_centre_of_the_bonded_atoms_when_clean_eV": -2.44, "largest_move_of_a_slab_atom_Å": 0.18, "wavenumbers_cm-1": "946i 66 108 120 152 214 252 298 319 396 410 444 579 671 1002 1034 1054 1091 1127 1189 1245 1276 1385 1416 1429 1583 2860 2879 2930 2992", "structure_Å": "C1 0.00 0.00 2.97; H2 0.73 -0.81 3.15; H3 -0.47 0.26 3.94; H4 0.56 0.87 2.61; N5 -1.00 -0.39 2.00; C6 -1.93 -1.33 2.43; H7 -1.32 -2.39 2.28; H8 -2.19 -1.26 3.50; O9 -3.03 -1.51 1.62; O10 -0.82 -3.37 1.23; Cu(s) -0.82 -0.27 0.09; Cu(s) -2.26 -2.66 0.02; Cu(s) -3.47 -0.37 0.06; Cu(s) -0.91 -4.92 0.11; Cu(s) 0.45 -2.56 0.06"}}, "run_times": ["a search for a fragment's poses with the learned potential PET-MAD (73 atoms): 613 s on 16 vCPUs (AMD EPYC).", "a search for a step's saddles with the learned potential PET-MAD (74 atoms): 1,652 s on 16 vCPUs (Intel Xeon).", "rev-vdW-DF2 search for a saddle and its ends in our DFT code, with the learned potential PET-MAD choosing the steps, 2 runs (74 atoms): 369 to 1,811 s each on 16 vCPUs (Intel Xeon).", "rev-vdW-DF2 relaxation of a slab in our DFT code (64 atoms): 33 s on 16 vCPUs (AMD EPYC).", "rev-vdW-DF2 single point on a slab in our DFT code, with a search for lower electronic states, 3 runs (64 to 74 atoms): 61 to 1,229 s each on 16 vCPUs (AMD EPYC, Intel Xeon).", "r²SCAN+rVV10 single point on a slab in our DFT code, with a search for lower electronic states, 2 runs (64 to 74 atoms): 156 to 498 s each on 16 vCPUs (AMD EPYC, Intel Xeon).", "optB88-vdW single point on a slab in our DFT code, with a search for lower electronic states, 2 runs (64 to 74 atoms): 51 to 93 s each on 16 vCPUs (AMD EPYC).", "RPBE single point on a slab in our DFT code, with a search for lower electronic states, 2 runs (64 to 74 atoms): 42 to 106 s each on 16 vCPUs (AMD EPYC, Intel Xeon).", "searches for saddles and their ends with a learned potential, and not DFT (74 atoms): 24 s on one shared H100.", "rev-vdW-DF2 force constants of an adsorbate by finite differences in our DFT code, 2 runs (74 atoms): 444 to 1,246 s each on 16 vCPUs (AMD EPYC, Intel Xeon)."]}